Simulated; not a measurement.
{"formula": "Zr5Ru4Pd", "space_group": "P4/mmm", "property": "optical response and colour of a metal", "method": {"name": "r²SCAN", "program": "dft", "known_error": "In our tests on 21 metals, its reflectance near 633 nm missed the measured one by 4 percentage points in the median, but by 19 to 28 in copper, TiN and AuAl₂, and in an earlier test by 38 in VN."}, "notes": ["The spectrum is that of independent particles, without local fields or spin–orbit coupling. The free electrons' damping isn't calculated, but taken as 0.1 eV. The transitions between bands are smeared by 0.1 eV, and their lifetimes, which would smooth peaks and dips, are left out.", "A reflectance is a flat surface's at normal incidence, and the colour is that of its mirror reflection in daylight. They and ε are means over polarisations. The film is free-standing and has that mean ε, and the sunlight is AM1.5G. The sphere is far smaller than the wavelength, and a value for a range is a mean over photon energy. The dip is the lowest clear local minimum from 390 to 750 nm, and its place is only rough.", "The lowest plasmon is taken as the first energy at which ε₁ rises through zero with an ε₂ under 2, or under 5 if that zero is sharp. The strongest peak of energy loss can lie far higher. Over 8 eV ε₁ often grazes zero, so the plasmon can be many eV wide, and another zero could have counted. Its energy hasn't been tested against measurement."], "structure": {"cell": {"a": 3.233, "c": 16.84}, "sites": [["Zr", "1a", 0, 0, 0], ["Zr", "2g", 0, 0, 0.1955], ["Zr", "2g", 0, 0, 0.392], ["Ru", "2h", 0.5, 0.5, 0.0976], ["Ru", "2h", 0.5, 0.5, 0.2937], ["Pd", "1d", 0.5, 0.5, 0.5]], "relaxed_in": "r²SCAN", "starting_structure": "a calculated one from the Alexandria database"}, "values": {"unscreened_plasma_energy_of_free_electrons_eV": 4.14, "least_unscreened_plasma_energy_over_polarisations_eV": 3.95, "polarisation_of_plasmon_and_onset": "none, as they are those of the mean ε", "lowest_plasmon_eV": 11.68, "interband_onset_eV": null, "reflectance_percent": {"450 nm": 45, "550 nm": 48, "633 nm": 53, "650 nm": 54}, "permittivity_at_633_nm": {"ε1": 0.68, "ε2": 20}, "dip_in_reflectance": {"wavelength_nm": 450, "reflectance_percent": 45}, "interband_ε2": {"0.5 eV": 67, "0.75 eV": 43, "1 eV": 44, "1.25 eV": 29, "1.5 eV": 22, "2 eV": 19, "3 eV": 18, "5 eV": 14}, "colour_CIELAB": {"L*": 75, "a*": 2, "b*": 3, "C*": 4}, "sunlight_absorbed_by_an_opaque_piece_percent": 43, "daylight_through_a_10_nm_film_percent": 25, "width_of_hyperbolic_range_eV": 0.0, "absorption_of_a_small_sphere_in_water_um2_per_um3": {"400 to 700 nm": 12, "700 to 1350 nm": 5.0}, "mean_interband_ε2_from_800_to_2500_nm": 38}, "ground_state": {"method": "r²SCAN", "program": "dft", "energy_above_hull_meV_per_atom": 30, "magnetic_order": "none"}, "notes_on_the_results": {"notes": ["The free electrons' plasma energy is 4.14 eV (4.2 across c and 3.9 along c). The mean ε₁ first rises through zero at 1.49 eV, but with an ε₂ of 23 that is too damped to count as a plasmon. The lowest zero that is sharp, or has little loss, is the plasmon at 11.68 eV.", "Up to 8 eV, the mean ε₂ of the transitions between bands has a local peak of 22 at 3.9 eV. It is already over 1 at 0.3 eV, the lowest energy that is looked at, so no onset is given. A clear window, in which it stays under 1 just above the plasmon, is looked for only where the plasmon lies under 5 eV.", "At 633 nm, by axis, ε is 1.1 + 24i across c and −0.18 + 14i along c. Depending on the polarisation, it reflects 56% across c and 48% along c, a contrast of 8 points.", "The absorption of a small sphere of it in water has no strong, clear peak between 0.5 and 5 eV, but rises to 39 μm² per μm³ by 5 eV. The sphere's plasmon needs ε₁ near −3.5 and a small ε₂.", "From 1.32 eV to 1.96 eV, ε₁ is negative for one polarisation and positive for another. But to count as hyperbolic it has to be larger in size than ε₂ in both, and no such range is 0.05 eV wide. Within that stretch it comes nearest at 1.60 eV, where ε is 7.5 + 25i across c and −8.5 + 18i along c."]}, "run_times": {"this_property": ["r²SCAN single point with independent-particle optics (10 atoms, 507 k-points, 176 bands, k·p interpolation between the k-points): 2.6 min on 4 vCPUs (Intel Xeon)."]}}